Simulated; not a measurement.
{"formula": "CaAu6Al4", "space_group": "P-6m2", "property": "Mössbauer parameters", "of": {"nucleus": "197Au"}, "method": {"name": "r²SCAN", "program": "dft", "known_error": "Those of linear gold(I) were 11 to 38% too small, and those of square-planar gold(III) up to 1.9 mm/s off, most of all where the measured one is near zero."}, "notes": ["Spin–orbit coupling is left out, which can move the gradients at and beside Au. In our tests it moved some heavy elements' by next to nothing, and Bi's in Bi₂Se₃ by over half.", "The line was fitted to shifts from −1.47 to +2.45 mm/s, so one outside that range may be further off."], "caution": "Some of these results are doubtful; see the notes after them.", "values": {"sites": {"Au1": {"isomer_shift_mm_per_s": null, "quadrupole_splitting_mm_per_s": -0.08}, "Au2": {"isomer_shift_mm_per_s": null, "quadrupole_splitting_mm_per_s": -1.18, "Vzz_1e21_V_per_m2": -11.0, "asymmetry": 0.17, "Vzz_axis": "at right angles to c"}}}, "structure": {"cell": {"a": 7.389, "c": 4.222}, "sites": [["Ca", "1a", 0, 0, 0], ["Au", "3j", 0.5338, 0.4662, 0], ["Au", "3k", 0.1945, 0.8055, 0.5], ["Al", "1c", "1/3", "2/3", 0], ["Al", "3k", 0.8004, 0.1996, 0.5]], "relaxed_in": "r²SCAN", "starting_structure": "a calculated one from the Alexandria database"}, "ground_state": {"method": "r²SCAN", "program": "dft", "energy_above_hull_meV_per_atom": 47, "magnetic_order": "none"}, "notes_on_the_results": {"notes": ["The parameters are for atoms at rest. Velocities are for the γ ray of 77.3 keV. The splitting has the sign of eQVzz, for the ground level's tabulated quadrupole moment Q of +547 mb (Stone, IAEA, INDC(NDS)-0833, 2021). A site's number counts its element's sites in the structure's order.", "At Au1 the isomer shift comes out as +3.05 mm/s.", "At Au1, a coarser mesh of k-points changes the quadrupole splitting by 0.03 mm/s.", "So its gradient, in 10²¹ V/m², isn't given as a value: Vzz = −0.70 along c and η = 0.90.", "At Au2 the isomer shift comes out as +3.99 mm/s.", "By Löwdin's projections in the DFT code, Au1's d orbitals hold 9.62 electrons, and dxy + dx²−y² − (dxz + dyz)/2 − dz² is +0.03, with z along the axis of Vzz; Au2's d orbitals hold 9.63 electrons, and dxy + dx²−y² − (dxz + dyz)/2 − dz² is +0.01, with z along the axis of Vzz. These counts move charge from anions to cations, so they compare only between sites with like neighbours, and to about 0.03 electron. A positive imbalance makes Vzz more positive, but uneven p orbitals, which aren't counted, often outweigh it.", "The isomer shift is against a source in Pt, from the density at the nucleus by a straight line that is fitted to the measured shifts of 12 sites. It misses those by nearly a fifth of their range, so the shift isn't given as a value."]}, "run_times": {"this_property": ["r²SCAN single point with electric field gradients (11 atoms, 1,215 k-points): 46 s on 4 vCPUs (Intel Xeon).", "r²SCAN single point with electric field gradients on a coarser k-mesh as a check (11 atoms, 588 k-points): 60 s on 4 vCPUs (Intel Xeon).", "r²SCAN single point (11 atoms, 588 k-points): 34 s on 4 vCPUs (AMD EPYC).", "Together these used 9.3 vCPU-minutes."]}}